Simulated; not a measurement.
{"formula": "CoMnWO6", "space_group": "P-31c", "property": "refractive index and optical absorption", "method": {"name": "r²SCAN+U by independent particles, moved to HSE06's gap, without excitons, local fields, phonons or spin–orbit coupling", "program": "dft", "known_error": "We have no test on magnets, and in our tests on 54 other crystals with direct gaps over 1.2 eV, it missed the refractive index measured below the gap by 3% on average."}, "notes": ["In a magnet one shift for all transitions is crude, and those within an ion's own shell, which colour many such crystals, are missing. If p, d or f levels of W form a band edge, spin–orbit coupling mixes them, which can brighten a weak or forbidden transition, though not one that parity forbids, and can shrink the spread between polarisations.", "The onsets share the error of HSE06's gap. In our tests on 44 magnetic insulators of 3d metals, HSE06 missed the measured gap, mostly an edge of absorption, by 0.7 eV on average, and was usually too wide.", "Coordinates of k are in the reciprocal axes of the conventional cell.", "The remaining notes are on the crystal's structure and ground state.", "In our tests on oxides, the gap in r²SCAN with a U missed measured ones by 0.5 eV on average, and was about as often too wide as too narrow.", "r²SCAN+U can choose the wrong magnetic order, or give one to a crystal that really has none."], "values": {"refractive_index_at_long_wavelengths": 2.46, "electronic_permittivity": 6.03, "refractive_index_at_589_nm": 2.62, "refractive_index_at_589_nm_by_polarisation": {"across c": 2.69, "along c": 2.46}, "birefringence_at_long_wavelengths": 0.196, "birefringence_at_589_nm": 0.224, "abbe_number": 10, "onset_of_direct_absorption_at_1_per_μm_eV": 2.93, "onset_above_band_gap_eV": 0.15, "onset_of_direct_absorption_at_10_per_μm_eV": 3.13, "direct_absorption_at_589_nm_per_μm": 0, "efficiency_of_an_ideal_solar_cell_0.5_μm_thick_by_direct_absorption_percent": 5.0}, "structure": {"cell": {"a": 4.955, "c": 8.915}, "sites": [["Co", "2b", 0, 0, 0], ["Mn", "2c", "1/3", "2/3", 0.25], ["W", "2d", "2/3", "1/3", 0.25], ["O", "12i", 0.0028, 0.3563, 0.1338]], "relaxed_in": "r²SCAN+U (U = 2.3 eV on Co, 1.7 eV on Mn and 3 eV on W)", "starting_structure": "a calculated one from the Alexandria database"}, "ground_state": {"method": "r²SCAN+U", "program": "dft", "energy_above_hull_meV_per_atom": 59, "magnetic_order": "ferrimagnetic"}, "notes_on_the_results": {"notes": ["Every transition is moved up by 0.83 eV, which makes the least direct gap 2.93 eV, as in HSE06. The band gap in HSE06 is 2.79 eV, and without phonons nothing is absorbed between the two.", "The transition across r²SCAN+U's least direct gap, at a point near k = (0.67, −0.33, 0.07), is weak: its Kane energy 2|p|²/m is 0.31 eV, as a mean over polarisations (0.47 across c and 0.00 along c). That is summed over the 2 transitions within about 0.03 eV of the lowest. The first transition at that point whose mean Kane energy is 1 eV or more lies 1.68 eV higher.", "Some polarisation reaches 1 per μm at 2.93 eV, and at 3.05 eV all of them do, a spread of 0.12 eV. By axis, it is first reached at 2.93 eV across c and 3.05 eV along c.", "Up to 10 eV, the mean ε₂, smoothed by 0.1 eV, has peaks of 2.7 at 3.3 eV and 9.2 at 4.8 eV.", "Sunlight (AM1.5G) offers 3.2 mA/cm² above the band gap of 2.79 eV, of which a film 500 nm thick on a mirror, with no reflection at its front, absorbs 2.2 by direct transitions. With only the radiative loss of a perfect absorber with that gap, a film's efficiency would be 5.0%."]}, "run_times": {"this_property": ["HSE06 single point with band energies (18 atoms, 48 k-points, bands at 4 k-points, spin-polarised): 49 s on 16 vCPUs (AMD EPYC).", "r²SCAN+U single point with independent-particle optics (18 atoms, 320 k-points, 158 bands, k·p interpolation between the k-points, spin-polarised): 57 s on 16 vCPUs (AMD EPYC).", "r²SCAN+U single point with independent-particle optics (18 atoms, 320 k-points, 1 k-point for the optics, 55 empty bands, spin-polarised): 35 s on 16 vCPUs (AMD EPYC).", "Together these used 38 vCPU-minutes."]}}